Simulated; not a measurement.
{"formula": "Na4PbO4", "space_group": "P-1", "property": "point defect", "of": {"defect": "O vacancy", "site": ["O", "2i", 0.0147, 0.685, 0.6225]}, "method": {"name": "HSE06 supercell at one k-point, with the atoms held where r²SCAN left them after a search in PBEsol, and corrected for its size", "program": "VASP 6.6.1, with our DFT code for the band gap and the permittivities, and pydefect 0.10.1 for the correction", "known_error": "Seven anion vacancies' levels were 0.5 eV from measured ones on average."}, "notes": ["VASP then ran HSE06 on three of the defect's structures and on the perfect cell, with the atoms held. Those are the states that were stable in r²SCAN or might become so, and the hybrid hasn't tested any other charge. The valence-band top is the perfect cell's highest level, moved by r²SCAN's step from its k-point to the true top, and the gap of 2.8 eV is HSE06's by our DFT code. These values leave out spin–orbit coupling, which hardly changes the ground state's gap.", "Only the nearest neighbours are listed, so longer bonds may be left out.", "The remaining notes are on the crystal's structure and ground state.", "The gap in r²SCAN is typically 20 to 30% too narrow, by our tests."], "caution": "Some of these results are doubtful; see the notes after them.", "structure": {"cell": {"a": 5.931, "b": 5.936, "c": 8.965, "alpha": 70.93, "beta": 82.49, "gamma": 68.76}, "sites": [["Na", "2i", 0.2214, 0.1121, 0.2054], ["Na", "2i", 0.2357, 0.9808, 0.5677], ["Na", "2i", 0.2461, 0.564, 0.4086], ["Na", "2i", 0.2518, 0.7481, 0.9949], ["Pb", "2i", 0.225, 0.3389, 0.7709], ["O", "2i", 0.0107, 0.1155, 0.8041], ["O", "2i", 0.0147, 0.685, 0.6225], ["O", "2i", 0.3419, 0.348, 0.9734], ["O", "2i", 0.4915, 0.1996, 0.6146]], "relaxed_in": "r²SCAN", "starting_structure": "a calculated one from the Materials Project"}, "values": {"host_band_gap_eV": 2.81, "stable_charges": [2, 1, 0], "further_charges_may_be_stable": true, "transition_levels": [{"charges": "+2/+1", "above_valence_band_eV": 1.32, "below_conduction_band_eV": 1.5}, {"charges": "+1/0", "above_valence_band_eV": 1.55, "below_conduction_band_eV": 1.26}]}, "ground_state": {"method": "r²SCAN", "program": "our DFT code", "energy_above_hull_meV_per_atom": 22, "magnetic_order": "none"}, "notes_on_the_results": {"notes": ["Charges from +2 to 0 were calculated, in a supercell of 54 atoms whose images lie 9.8 Å apart. There, at one mean-value k-point, away from Γ, VASP relaxed nine defect structures with PBEsol, and then, with r²SCAN, the best at each charge that the defect held. A relaxation stops, often at its first step in the second functional, once it is predicted to gain under 4 meV more in the first or 8 meV in the second, and that gain is counted. One that runs out of steps may have up to 50 meV left. The size correction (after Kumagai and Oba) uses a static permittivity of 6.7 to 8.5 by axis. Of three sites it is on the one that is lowest at a charge of +2, by 0.52 and 0.70 eV in PBEsol. Its other charges were started only there, and on another site its levels may differ. Of the four sites that O has, only three were calculated.", "As the Fermi level rises through the gap, the defect's charge goes from +2 to +1, then 0. (+2/+1) lies 1.32 eV above the valence-band top and 1.50 eV below the conduction-band bottom. (+1/0) lies 1.55 eV above the valence-band top and 1.26 eV below the conduction-band bottom. No negative state was found to be stable in the gap.", "Counting from the valence-band top, the study from r²SCAN's energies, in the same gap, has (+2/+1) at 1.15 eV; (+1/0) at 1.53 eV.", "At a charge of +2, one Pb atom nearby moves 1.0 Å away from the site, and then has 4 O at 2.01 to 2.37 Å. At a charge of +1, with one unpaired electron and 94% of the atoms' spin on three O and one Pb, its nearest Pb (at first 2.08 Å away) moves about 0.15 Å inwards, and its 4 nearest Na (at first 2.29 to 2.45 Å away) move about 0.3 Å outwards. At a charge of 0, its nearest Pb (at first 2.08 Å away) moves about 0.4 Å inwards, and its 4 nearest Na (at first 2.29 to 2.45 Å away) move about 0.2 Å outwards.", "At a charge of 0, HSE06 leaves a force of 0.8 eV/Å, net of any in the perfect cell, on an atom, so that state might gain up to some tenths of an eV by relaxing.", "No run was made at a negative charge, since the search stops where PBEsol shows no level of the defect's own for more electrons, so such a state isn't ruled out.", "The charge +1 is stable by only 0.11 eV, which is within this method's error, so it may not be stable at all. In such a compound of Pb, HSE06's gap may be too wide as well as too narrow, and the levels' depths err with it.", "The remaining notes are on the crystal's structure and ground state.", "Learned potentials relaxed some other structures of this formula and put them higher, and DFT didn't calculate them, so one may still be lower."]}, "run_times": {"this_property": ["Our DFT code, r²SCAN single point (18 atoms, 32 k-points): 19 s on 4 vCPUs (AMD EPYC).", "Our DFT code, HSE06 single point (18 atoms, 32 k-points): 1.8 min on 16 vCPUs (AMD EPYC).", "Our DFT code, r²SCAN single point with band energies (18 atoms, 75 k-points, bands at 4 k-points): 8 s on 16 vCPUs (AMD EPYC).", "Our DFT code, r²SCAN DFPT Γ-point phonons, permittivity and Born charges with their ground state (18 atoms, 60 k-points, further k-points of its own for the field's response): 94 s on 16 vCPUs (AMD EPYC).", "pydefect, finite-size charge corrections, 10 runs: 2 to 4 s each on 4 vCPUs, summing to 24 s.", "Its runs, timed or not, include those on the perfect crystal, and the semilocal search for the defect's structures."]}}